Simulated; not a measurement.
{"formula": "MgZrNi4", "space_group": "F-43m", "property": "electric field gradients and quadrupole couplings", "method": {"name": "r²SCAN", "program": "our DFT code", "known_error": "In our tests on 74 crystals, 83 quadrupole couplings of various elements lay typically 10% from the measured ones, and within 25% four times in five, though small ones can be far off."}, "notes": ["The gradients are for atoms at rest. Vzz is the tensor's principal value of largest size. A coupling is the size of eQVzz/h, for the isotope's tabulated quadrupole moment Q (Stone, IAEA, INDC(NDS)-0833, 2021).", "The gradient at Ni is less sure than the known error says. In our repeats of gradients over 0.3 × 10²¹ V/m² that passed our other checks, our DFT code's and VASP's sizes differed by over a quarter at 17 of 48 sites of Ni and 12 of 44 of Ir, against 4% of all others."], "structure": {"cell": {"a": 6.803}, "sites": [["Mg", "4a", 0, 0, 0], ["Zr", "4c", 0.25, 0.25, 0.25], ["Ni", "16e", 0.6258, 0.6258, 0.6258]], "relaxed_in": "r²SCAN", "starting_structure": "a calculated one, made by putting other elements into a structure from the Materials Project or the Crystallography Open Database and relaxing it with the learned potential PET-OMat"}, "values": {"sites": {"Mg": {"Vzz_1e21_V_per_m2": 0.0}, "Zr": {"Vzz_1e21_V_per_m2": 0.0}, "Ni": {"Vzz_1e21_V_per_m2": -3.81, "asymmetry": 0.0, "Vzz_axis": "along ⟨111⟩", "isotope": "61Ni", "quadrupole_coupling_size_MHz": 14.9, "highest_NQR_line_MHz": 7.46}}}, "ground_state": {"method": "r²SCAN", "program": "our DFT code", "energy_above_hull_meV_per_atom": 0, "magnetic_order": "none"}, "notes_on_the_results": {"notes": ["Among the atoms of Ni, Vzz lies along 4 different directions.", "By Löwdin's projections, Ni's d orbitals hold 8.89 electrons, and dxy + dx²−y² − (dxz + dyz)/2 − dz² is +0.06, with z along the axis of Vzz. These counts move charge from anions to cations, so they compare only between sites with like neighbours, and to about 0.03 electron. A positive imbalance makes Vzz more positive, but uneven p orbitals, which aren't counted, often outweigh it."]}, "run_times": {"this_property": ["Our DFT code, r²SCAN single point with electric field gradients, 2 runs (6 atoms): 18 s (13×13×13 k-mesh) and 35 s (17×17×17 k-mesh) on 4 vCPUs (AMD EPYC).", "Our DFT code, r²SCAN single point (6 atoms, 10×10×10 k-mesh): 14 s on 4 vCPUs (AMD EPYC).", "Together these used 4.5 vCPU-minutes."]}}